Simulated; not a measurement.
{"formula": "Ca3Au7Sn2Ge2", "space_group": "Imm2", "property": "Bader charges", "method": {"name": "r²SCAN, with Bader's analysis of the density", "program": "our DFT code", "known_error": "In our tests on over 100 crystals, our DFT code's and VASP's mean charges of an element differed by 0.01 e in the median, and by about 0.3 e at most, in perchlorates, where our DFT code's match a calculation with all the electrons."}, "notes": ["Sites are numbered by element in the order of the structure's list, and are given only where an element's atoms differ by 0.05 e or more.", "A Bader charge is not an oxidation state: in a salt it's usually smaller, and in an alloy it also counts how the atoms share the space.", "Our own script averages the atoms' charges, and gives any maximum of the density on a bond between two like atoms of a non-metal or metalloid to those atoms.", "Electrons between the atoms, as in an electride, count as an atom's unless the density has a maximum there.", "The values leave out spin–orbit coupling."], "values": {"mean_charges_e": {"Ca": 1.45, "Au": -0.68, "Sn": 0.26, "Ge": -0.05}, "charges_of_unlike_sites_e": {"Au1": -0.51, "Au2": -0.44, "Au3": -0.69, "Au4": -0.65, "Au5": -0.93}, "mean_basin_volumes_Å3": {"Ca": 13.8, "Au": 24.3, "Sn": 22.6, "Ge": 19.5}}, "structure": {"cell": {"a": 4.474, "b": 13.111, "c": 10.081}, "sites": [["Ca", "2a", 0, 0, 0], ["Ca", "4d", 0, 0.3071, 0.031], ["Au", "2a", 0, 0, 0.5315], ["Au", "2b", 0, 0.5, 0.2138], ["Au", "2b", 0, 0.5, 0.8439], ["Au", "4d", 0, 0.1376, 0.7604], ["Au", "4d", 0, 0.3492, 0.6271], ["Sn", "4d", 0, 0.1303, 0.292], ["Ge", "4d", 0, 0.3287, 0.3785]], "relaxed_in": "r²SCAN", "starting_structure": "a calculated one, made by putting other elements into a structure from the Materials Project or the Crystallography Open Database and relaxing it with the learned potential PET-OMat"}, "ground_state": {"method": "r²SCAN", "program": "our DFT code", "energy_above_hull_meV_per_atom": 11, "magnetic_order": "none"}, "run_times": {"this_property": ["Our DFT code, r²SCAN single point with Bader charges (14 atoms, 288 k-points): 29 s on 16 vCPUs (AMD EPYC)."]}}